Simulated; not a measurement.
{"formula": "CsRb(SeH)2", "space_group": "I4/m", "property": "spin–orbit splittings at the band edges", "method": {"name": "r²SCAN with spin–orbit coupling", "program": "dft", "known_error": "In our tests on 11 semiconductors with no atom heavier than tellurium, r²SCAN's split-off energies were typically 5% under the measured ones (in Carrier and Wei, arXiv:cond-mat/0403409), while its gaps are usually too narrow, and its spin splittings have had only one test against measurement (Sakano et al., arXiv:1205.3005)."}, "notes": ["The bands, and so the gap, were made self-consistent with spin–orbit coupling, with no atom moved.", "The crystal has an inversion, which with time reversal keeps every level twofold, so no band's spins are split.", "The remaining notes are on the crystal's structure and ground state.", "The gap in r²SCAN+rVV10 is typically 20 to 30% too narrow, by our tests."], "values": {"r²SCAN_gap_without_the_coupling_eV": 3.48, "r²SCAN_gap_with_the_coupling_eV": 3.45, "valence_top_at": "Γ", "conduction_bottom_at": "Γ", "valence_spin_splitting_meV": 0, "valence_spin_splitting_coefficient_α_eV_Å": 0, "conduction_spin_splitting_meV": 0, "conduction_spin_splitting_coefficient_α_eV_Å": 0}, "structure": {"cell": {"a": 8.267, "c": 9.203}, "sites": [["Cs", "4d", 0, 0.5, 0.25], ["Rb", "4e", 0, 0, 0.2431], ["H", "8h", 0.2504, 0.4216, 0], ["Se", "8h", 0.242, 0.7503, 0]], "relaxed_in": "r²SCAN+rVV10", "starting_structure": "a calculated one, made by putting other elements into a structure from the Materials Project or the Crystallography Open Database and relaxing it with the learned potential PET-OMat"}, "ground_state": {"method": "r²SCAN+rVV10", "program": "dft", "energy_above_hull_meV_per_atom": 7, "magnetic_order": "none"}, "notes_on_the_results": {"notes": ["Without the coupling, the conduction edge at Γ has three levels within 202 meV. With it, the second pair of levels there lies 4.9 meV higher than the first, and the third 202 meV higher. The closest fit to one threefold level has a split-off energy of under 1 meV. That doesn't count as a value, since unrelated levels can fit so small an energy by chance.", "Without the coupling, the valence edge isn't a threefold level that lies clear of the other bands, so it gets no split-off energy."]}, "run_times": {"this_property": ["r²SCAN single point, 2 runs (12 atoms): 11 s (3×3×3 k-mesh) and 16 s (5×5×5 k-mesh) on 4 vCPUs (Intel Xeon).", "r²SCAN single point with band energies, 2 runs (12 atoms, 3×3×3 k-mesh): 9 s (bands at 3 k-points) and 15 s (bands at 44 k-points) on 4 vCPUs (Intel Xeon).", "r²SCAN+SOC single point with band energies (12 atoms, 3×3×3 k-mesh, with a search for the band edges over many further k-points): 12 s on 16 vCPUs (Intel Xeon).", "Together these used 6.6 vCPU-minutes."]}}